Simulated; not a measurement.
{"step": "Al(CH3)2Cl* → Al(CH3)2* + Cl*", "covered_by": "Me-amd*, 4 in the cell, or 2.5 a nm²", "abbreviations": {"Me-amd": "N,N'-dimethylacetamidinate, C4H9N2"}, "face": "RuAl(100)", "about": "Part of a network of reactions for the thermal atomic layer deposition of RuAl on itself. The slab was cut from the crystal at rev-vdW-DF2's lattice (a = 2.993 Å), and is 8.8 Å thick, with its lowest 57% of atoms held and Al outermost. In rev-vdW-DF2 it had the lowest surface energy of 8 endings of 5 low-index faces that aren't polar, each in its smallest cell, at chemical potentials midway between those of the film's equilibria with its two neighbouring solids. In rev-vdW-DF2's tests of this slab with Cl, CO and an adatom, a finer k-mesh than the energies' moved an energy of adsorption by up to 0.02 eV (0.9%), a wider cell (where the site was the same) by 0.02 eV (0.9%), and more held layers by 0.02 eV (1.2%), where the percentages are of those energies' mean size.", "method": "Plane-wave PAW DFT in our DFT code. rev-vdW-DF2 made the structures and vibrations, from starts that learned potentials proposed, and r²SCAN+rVV10, optB88-vdW and RPBE are single points on those structures. optB88-vdW is close kin to rev-vdW-DF2, so their agreement shows little. RPBE has no dispersion, so it binds large fragments too weakly, to the slab and to each other. A star marks what is adsorbed. Energies are electronic, with no zero-point energy unless they say so. PET-MAD ran with D3 dispersion. The slab is Al72Ru54, with its lowest 72 atoms held, in a cell of 1.61 nm² by 27.5 Å, with a dipole correction. Its k-mesh is 2×2 shifted for structures and 3×3 for energies, which are extrapolated from a Gaussian smearing of 0.2 eV. Each energy had a search for lower electronic states. rev-vdW-DF2's also tested for a magnet, and the other methods have spin only where it found one. In a bond or a structure the slab's atoms are marked (s) and the layer's (l), and z is from the slab's highest atom under the layer alone. Atoms count as bonded within 1.22 times the sum of their covalent radii plus 0.1 Å, and hollows of different stacking aren't told apart. Wavenumbers are with the slab held still, so by the reduced mass the stretch of a bond to one of its atoms is too low, by up to about half where that atom is much the lighter. The layer is held still too, so the stretch of a heavy atom's bond to one of its light atoms can be several times too low. The layer's copies are spectators, and whatever the equation names is added to them. Every structure has that same count, which stay whole on the slab but are arranged anew, and its energy is taken against the layer alone, as its own search arranged it, which needn't be the lowest way. What is added can squeeze the spectators into the rest of a small cell, which can cost more than on a wide face at this coverage. Only a metal atom that is added, bare or in a complex, may bond to spectators, and not if one of its ligands is their like. Any other bond to one counts as another species, and so as another step. Whether such a layer would form, or last at a process's temperature, isn't tested here. Each reactant and product is at its lowest found, in a cell of its own with the whole layer. But Al(CH3)2Cl* was sought by landing the free molecule, so a lower form may lie behind a barrier. A path may pass through such a form, and the values still count from the given one.", "the_layer_alone_in_rev-vdW-DF2": {"copies_by_their_bonds": {"N to 1 Al (×2)": 4}}, "search": "The learned potential PET-MAD began 18 scans and 40 guesses with the bonds half made, tried tops in 64 further arrangements of the spectators, and refined the lowest. DFT tried 3 of its lowest paths, and a lower one may exist. Moves between sites, of the spectators too, are taken to be faster than the step.", "known_errors": ["Against 15 barriers of small molecules on Ru, Rh, Ir and NiAl, derived from measurements (three are those of functionals that match molecular beams, one of them RPBE), the mean absolute error was 0.41 eV (46% of the mean size) in rev-vdW-DF2, 0.50 (55%) in r²SCAN+rVV10, 0.35 (39%) in optB88-vdW and 0.16 (18%) in RPBE. On average rev-vdW-DF2 put the 7 from the gas 0.56 eV (77%) too low, the 5 splittings on the surface 0.29 eV (31%) too low and the 3 recombinations 0.28 eV (22%) too high. In rev-vdW-DF2, 29 differences between them of over 0.2 eV (0.87 on average) were 58% off, and 86% had the right sign. So rev-vdW-DF2 missed our pass mark (0.2 eV and 25%, with differences under 50% off and 85% right in sign). RPBE met it. Trends between faces are barely tested. No measured case had a halogen, a precursor or a large ligand, or was on Mo or a silicide.", "In all 26 whole reactions that were checked against tabulated enthalpies (of metal halides, carbonyls and RuO₄), all four methods put the way from the gaseous precursor to the film too far uphill, by a mean 1.6 to 1.9 eV a molecule (47% to 57% of the mean size). Their spread doesn't show this error, and how it's shared among the steps is unknown.", "That check is of clean faces. Among spectators only two values were checked, water's binding among O on Ru and CO's barrier to burning among O on Rh (with 0.44 of a layer, against the measured 0.5), and the mean absolute error was 0.18 eV (20% of the mean size) in rev-vdW-DF2, 0.33 (37%) in r²SCAN+rVV10, 0.18 (21%) in optB88-vdW and 0.27 (30%) in RPBE. These are too few for a pass.", "A lower arrangement may exist. A fragment that is no step's reactant has seldom had such a start.", "Of 161 random states and tops on covered faces, a search twice as long from another seed found one lower by over 0.1 eV for 29 (18%), by 1.12 eV at most, and only a higher one for 25. It found one for 1 of the 2 that had none.", "In 14 random cases with no spin in the narrower cells, VASP's r²SCAN+rVV10 gave the saddles' heights over their two ends within 0.008 eV of this program's on average (1.0% of their mean size), and 0.04 eV at worst."], "outcome": "The top is a saddle that was converged on DFT's forces, with a negative curvature along its mode. DFT relaxations from its two sides gave the structures before and after it. Those could stop at 0.05 eV/Å, so either may be a shelf and no true minimum.", "top_above_the_reactants_eV": {"covered": {"rev-vdW-DF2": 0.35, "r²SCAN+rVV10": 0.48, "optB88-vdW": 0.33, "RPBE": 0.37, "range": "0.15 eV, 39% of their mean size (0.15 eV without RPBE)"}, "clean": {"rev-vdW-DF2": 0.54, "r²SCAN+rVV10": 0.67, "optB88-vdW": 0.51, "RPBE": 0.46}}, "top_above_the_free_molecule_eV": {"covered": {"rev-vdW-DF2": -1.05, "r²SCAN+rVV10": -1.18, "optB88-vdW": -1.17, "RPBE": 1.01, "range": "2.19 eV, 199% of their mean size (0.13 eV without RPBE)", "signs": "differ, but only by RPBE's"}, "clean": {"rev-vdW-DF2": -1.24, "r²SCAN+rVV10": -1.28, "optB88-vdW": -1.28, "RPBE": -0.42}}, "rise_of_the_top_from_the_clean_face_eV": {"rev-vdW-DF2": 0.18, "r²SCAN+rVV10": 0.1, "optB88-vdW": 0.1, "RPBE": 1.43, "range": "1.33 eV, 294% of their mean size (0.08 eV without RPBE)", "signs": "agree"}, "rates": {"about": "By transition-state theory, at kT/h over the highest in free energy of the top and the two sides, with no tunnelling, diffusion or count of equivalent paths. Where two fragments meet, a constant is per site, and is to be multiplied by both coverages. The adsorbate's atoms vibrate harmonically on a rigid slab, with imaginary modes and those under 50 cm⁻¹ raised to that, which understates the entropy of what is loosely bound. They leave out the layer's own vibrations and the entropy of its arrangements. The products apart have no energy here, so no rise to them is counted.", "°C": [200, 300, 400], "forward": {"rev-vdW-DF2_zero_point_change_to_the_top_eV": -0.02, "rev-vdW-DF2_prefactor_over_the_top_at_300_°C_per_s": "6.5e+12", "log10_rate_constant_per_s": {"rev-vdW-DF2": [9.3, 9.9, 10.4], "r²SCAN+rVV10": [7.9, 8.8, 9.4], "optB88-vdW": [9.5, 10.1, 10.5], "RPBE": [9.1, 9.8, 10.2], "range": [1.6, 1.3, 1.1], "range_without_RPBE": [1.6, 1.3, 1.1]}}, "from_the_gas": {"about": "Of an ideal gas that is trapped at every collision, and then either leaves or takes this step, on 15 sites a nm². It assumes a free way to where the path begins, which may be a ready hole in the layer, so the real chance may be orders of magnitude lower.", "collisions_per_site_and_s_at_10_Pa": [8400.0, 7600.0, 7000.0], "log10_chance_per_collision_if_the_way_in_is_free": {"rev-vdW-DF2": [0.0, 0.0, 0.0], "r²SCAN+rVV10": [0.0, 0.0, 0.0], "optB88-vdW": [0.0, 0.0, 0.0], "RPBE": [-18.0, -16.0, -14.5], "range": [18.0, 16.0, 14.5], "range_without_RPBE": [0.0, 0.0, 0.0]}}}, "in_rev-vdW-DF2": {"apart": {"Al(CH3)2Cl*": "Al to 4 Al and 1 Ru; C to 1 Al; Cl to 1 Al", "Al(CH3)2*": "Al to 4 Al and 1 Ru; C to 1 Al; Al to a spectator's N"}, "along_the_path": {"before": {"eV_against_the_top_on_the_structures_mesh": -0.34, "parting_Al1–Cl10_Å": 2.38, "bonded": "Al to 4 Al and 1 Ru; C to 1 Al; Cl to 1 Al"}, "top": {"eV_against_the_top_on_the_structures_mesh": 0.0, "parting_Al1–Cl10_Å": 3.59, "bonded": "Al to 4 Al and 1 Ru; C to 1 Al; Cl to 2 Al"}, "after": {"eV_against_the_top_on_the_structures_mesh": 0.0, "parting_Al1–Cl10_Å": 3.69, "bonded": "Al to 4 Al and 1 Ru; C to 1 Al; Cl to 2 Al"}}, "at_the_top": {"bonds_to_the_slab_Å": {"Al1–Ru(s)": [2.47], "Al1–Al(s)": [2.61, 2.78, 2.92, 3.02], "C6–Al(s)": [2.36], "Cl10–Al(s)": [2.48, 2.64]}, "own_bonds_Å": {"Al1–C2": 1.99, "Al1–C6": 2.09}, "bader_charge_e": -0.5, "bader_charges_e": {"Al1": 1.94, "C2": -0.68, "C6": -0.82, "Cl10": -0.84}, "work_function_eV": {"the_layer_alone": 2.05, "with_it": 2.42}, "wavenumbers_cm-1": "49 114 118 139 156 161 183 189 216 225 258 292 471 564 590 610 623 690 1153 1195 1373 1388 1400 1410 2900 2918 2959 2978 2984 3056", "to_the_nearest_spectators_Å": ["H7–H(l) 2.09", "Cl10–H(l) 2.50", "Cl10–H(l) 3.05"], "structure_Å": "Al1 0.00 0.00 1.52; C2 0.95 -0.16 3.26; H3 2.04 -0.23 3.20; H4 0.58 -1.04 3.81; H5 0.71 0.73 3.88; C6 -1.94 -0.11 2.31; H7 -2.98 -0.03 1.95; H8 -1.86 0.65 3.11; H9 -1.88 -1.11 2.77; Cl10 1.24 3.32 2.07; Ru(s) 0.22 0.13 -0.94; Al(s) 0.31 2.44 -0.05; Al(s) -2.09 0.13 -0.04; Al(s) 0.25 -2.19 -0.16; Al(s) 2.50 0.14 -0.18; Al(s) 2.31 4.31 -0.13; H(l) -4.60 -0.14 3.26; H(l) 3.10 2.16 3.28; H(l) 2.69 6.00 2.08"}}, "notes": ["Some of the clean face's values are from a cell of another width.", "In RPBE the reactant lies above the free molecule at this structure, so barriers and rates from that state mean little there."], "doubts": ["The barrier to getting through the layer from the gas has no estimate here, and may be what limits this step.", "Some of these results are doubtful; see the notes after them."], "notes_on_the_results": {"doubts": ["On a rigid slab the saddle has no imaginary mode, so its lowest one is left out of the rates."]}, "run_times": ["a search for a fragment's layers with the learned potential PET-MAD (246 atoms): 6,100 s on 16 vCPUs (AMD EPYC).", "anneals by molecular dynamics, and relaxations with a learned potential, and not DFT (186 atoms): 142 s on one shared H100.", "relaxations with a learned potential, and not DFT (186 atoms): 2 s on one shared H100.", "rev-vdW-DF2 relaxation of a slab in our DFT code, 5 runs (186 atoms): 394 to 640 s each on 16 vCPUs (AMD EPYC, Intel Xeon).", "rev-vdW-DF2 single point on a slab in our DFT code, with a search for lower electronic states, 4 runs (186 to 196 atoms): 67 to 634 s each on 16 vCPUs (AMD EPYC, Intel Xeon).", "a search for a fragment's poses with the learned potential PET-MAD (136 atoms): 870 s on 16 vCPUs (AMD EPYC).", "a search for a step's saddles with the learned potential PET-MAD, 2 runs (136 to 196 atoms): 2,545 to 3,854 s each on 16 vCPUs (AMD EPYC, Intel Xeon).", "a search for a fragment's poses among spectators with the learned potential PET-MAD (196 atoms): 3,508 s on 16 vCPUs (Intel Xeon).", "rev-vdW-DF2 search for a saddle and its ends in our DFT code, with the learned potential PET-MAD choosing the steps (196 atoms): 2,172 s on 16 vCPUs (AMD EPYC).", "r²SCAN+rVV10 single point on a slab in our DFT code, with a search for lower electronic states, 2 runs (186 to 196 atoms): 220 to 747 s each on 16 vCPUs (AMD EPYC, Intel Xeon).", "optB88-vdW single point on a slab in our DFT code, with a search for lower electronic states, 2 runs (186 to 196 atoms): 134 to 398 s each on 16 vCPUs (AMD EPYC, Intel Xeon).", "RPBE single point on a slab in our DFT code, with a search for lower electronic states, 2 runs (186 to 196 atoms): 77 to 143 s each on 16 vCPUs (AMD EPYC, Intel Xeon).", "rev-vdW-DF2 force constants of an adsorbate by finite differences in our DFT code, 2 runs (196 atoms): 959 to 1,211 s each on 16 vCPUs (AMD EPYC, Intel Xeon)."]}